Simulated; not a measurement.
{"formula": "KCu2Mg2V3O12", "space_group": "C2/c", "property": "altermagnetism and spin splitting", "method": {"name": "r²SCAN+U (U = 3 eV on Cu and 1 eV on V)", "program": "dft", "known_error": "Its classing of a given order agreed with a second analysis for all 137 antiferromagnets in our tests, so it is as sure as the calculated order and structure."}, "notes": ["The remaining notes are on the crystal's structure and ground state.", "In our tests on ten oxides and oxychlorides of divalent Cu, the gap in r²SCAN with a U missed measured ones by 0.4 eV on average, and was from 1.0 too narrow to 0.4 too wide.", "r²SCAN+U can choose the wrong magnetic order, or give one to a crystal that really has none."], "structure": {"cell": {"a": 12.093, "b": 12.616, "c": 6.967, "beta": 112.5}, "sites": [["K", "4e", 0, 0.0073, 0.25], ["Cu", "4e", 0, 0.4953, 0.25], ["Cu", "4e", 0, 0.7326, 0.25], ["Mg", "8f", 0.2134, 0.16, 0.6225], ["V", "4e", 0, 0.2846, 0.25], ["V", "8f", 0.2343, 0.1202, 0.1187], ["O", "8f", 0.0381, 0.2086, 0.4672], ["O", "8f", 0.1088, 0.3792, 0.2671], ["O", "8f", 0.1121, 0.3894, 0.8272], ["O", "8f", 0.1544, 0.1747, 0.8751], ["O", "8f", 0.1798, 0.002, 0.612], ["O", "8f", 0.2173, 0.1867, 0.3192]], "relaxed_in": "r²SCAN+U (U = 3 eV on Cu and 1 eV on V)", "starting_structure": "a measured one from the Crystallography Open Database"}, "values": {"is_altermagnet": false, "largest_spin_moment_within_a_sphere_μB": 0.74}, "ground_state": {"method": "r²SCAN+U", "program": "dft", "energy_above_hull_meV_per_atom": 13, "magnetic_order": "antiferromagnetic"}, "notes_on_the_results": {"notes": ["In the calculated order, spins are opposed in all of the Cu1–Cu2 pairs at 2.99 Å and in all of the Cu1–Cu1 pairs at 3.49 Å. An element's sites are numbered as they come in the structure. The real crystal's pattern can be another.", "It isn't an altermagnet, since an inversion takes one spin's atoms to the other's, which makes the two spins' bands the same at every k-point. None of the orders that were searched is one."]}}